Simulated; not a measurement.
{"formula": "Sc5Ni2Te", "space_group": "I4/mcm", "property": "relaxed structure and formation energy", "method": {"name": "r²SCAN", "program": "dft", "known_error": "On alloys and other crystals with few anions or none in our tests, it missed measured formation enthalpies by 0.05 eV per atom and volumes by 1.5% on average. Its competing phases and elements may have used any of our builds. Put on one zero, their energies agreed within 0.13 meV per atom in nine of ten, but about one magnetic run in fifty ended in another state."}, "notes": ["DFT took every step of the relaxation. No distortion of lower symmetry was looked for, except any that an order of spins or orbitals brings, so the crystal may be unstable against one.", "The values with spin–orbit coupling rest on a further run, with no atom moved. All the others leave it out.", "The hull is built from a list of measured and predicted phases of these elements, in the same method. Most of those were relaxed by a learned potential and then loosely by DFT, which in a few left the potential's cell as it was.", "In our tests the cohesive energies of 22 transition metals missed by 0.4 eV per atom on average, and a compound carries its elements' errors in proportion.", "The states at the Fermi level are averaged over about 0.1 eV.", "A label such as Sc1 counts that element's sites, in the structure's order.", "The formation energy is relative to hcp Sc (ferromagnetic in r²SCAN, unlike the real metal; the moments lower that metal by about 40 meV per Sc atom), ferromagnetic fcc Ni and trigonal Te.", "Our list of phases has no other structure of this formula, so none was compared."], "structure": {"cell": {"a": 6.891, "c": 13.412}, "sites": [["Sc", "4c", 0, 0, 0], ["Sc", "16l", 0.1549, 0.6549, 0.1359], ["Ni", "8h", 0.3646, 0.8646, 0], ["Te", "4a", 0, 0, 0.25]], "relaxed_in": "r²SCAN", "before_relaxation": {"source": "a calculated one from the Alexandria database", "space_group": "I4/mcm", "cell": {"a": 6.958, "c": 13.303}, "sites": [["Sc", "4c", 0, 0, 0], ["Sc", "16l", 0.1558, 0.6558, 0.1362], ["Ni", "8h", 0.3651, 0.8651, 0], ["Te", "4a", 0, 0, 0.25]]}}, "values": {"formation_energy_eV_per_atom": -0.592, "energy_above_hull_meV_per_atom": 11, "cohesive_energy_eV_per_atom": 4.56, "band_gap_eV": 0.0, "states_at_fermi_level_per_eV_per_atom": 0.58, "unenhanced_sommerfeld_coefficient_mJ_per_K2_per_mol_of_atoms": 1.38, "density_g_per_cm3": 4.9, "volume_Å3_per_atom": 19.9, "magnetic_order": "none", "formation_energy_with_spin_orbit_eV_per_atom": -0.589, "band_gap_with_spin_orbit_eV": 0.0, "states_at_fermi_level_with_spin_orbit_per_eV_per_atom": 0.58, "dimensions_of_bonding": 3, "is_polar": false, "nearest_neighbours_Å": {"Ni–Ni": 2.64, "Sc–Ni": 2.68, "Sc–Te": 3.02}, "neighbours": {"Sc1": "4 Ni at 2.68 Å, 8 Sc at 3.18 Å and 2 Te at 3.35 Å", "Sc2": "3 Ni (2 at 2.71 and 1 at 2.74 Å), 11 Sc (3 at 3.02 to 3.18 and 8 at 3.58 to 3.73 Å) and 2 Te at 3.02 Å", "Ni": "1 Ni at 2.64 Å and 8 Sc (2 at 2.68, 4 at 2.71 and 2 at 2.74 Å)", "Te": "10 Sc (8 at 3.02 and 2 at 3.35 Å)"}, "lowest_mixture_of_other_formulas": [{"formula": "Sc2Ni", "space_group": "Pnma", "share_of_atoms": 0.438, "formation_energy_eV_per_atom": -0.337, "structure_is_by_analogy": true}, {"formula": "Sc5Ni2Te2", "space_group": "Pnma", "share_of_atoms": 0.375, "formation_energy_eV_per_atom": -0.843, "structure_is_from": "the Materials Project"}, {"formula": "Sc6NiTe2", "space_group": "P-62m", "share_of_atoms": 0.188, "formation_energy_eV_per_atom": -0.743, "structure_is_from": "the Materials Project"}], "energy_above_that_mixture_meV_per_atom": 11}, "notes_on_the_results": {"notes": ["The relaxed crystal is itself among the listed phases, one from Alexandria.", "No lower state came from starting with parallel or opposed spins."]}, "run_times": {"relaxation_and_ground_state": ["The learned potential PET-OMat, first guess at the structure, which DFT may not use (16 atoms): 9 s on 4 vCPUs (AMD EPYC).", "r²SCAN single point, 11 runs (16 atoms): from 11 s (128 k-points, light settings) to 37 s (32 k-points, spin-polarised) on 4 vCPUs (AMD EPYC), summing to 4.6 min.", "r²SCAN single point, 13 runs (spin-polarised): from 11 s (16 atoms, 5×5×5 k-mesh, light settings) to 3.1 min (32 atoms, 64 k-points, light settings) on 16 vCPUs, summing to 11 min.", "r²SCAN relaxation, 5 runs: from 13 s (16 atoms, 147 k-points, 4 steps) to 2.5 min (32 atoms, 144 k-points, spin-polarised, 6 steps) on 16 vCPUs (AMD EPYC), summing to 3.7 min.", "r²SCAN single point with band energies (16 atoms, 147 k-points, bands at 90 k-points): 18 s on 16 vCPUs (AMD EPYC).", "r²SCAN single point with density of states (16 atoms, 75 k-points, 600-point k-mesh for the density of states): 15 s on 16 vCPUs (AMD EPYC).", "r²SCAN+SOC single point with density of states (16 atoms, 75 k-points, 600-point k-mesh for the density of states): 47 s on 16 vCPUs (AMD EPYC).", "Together these used 4.5 vCPU-hours."]}}